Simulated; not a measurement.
{"formula": "InGaUCl6", "space_group": "P-31c", "property": "Bader charges", "method": {"name": "r²SCAN+U (U = 1 eV on uranium), with Bader's analysis of the density", "program": "our DFT code", "known_error": "In our tests on over 100 crystals, our DFT code's and VASP's mean charges of an element differed by 0.01 e in the median, and by about 0.3 e at most, in perchlorates, where our DFT code's match a calculation with all the electrons."}, "notes": ["A Bader charge is not an oxidation state: in a salt it's usually smaller, and in an alloy it also counts how the atoms share the space.", "Our own script averages the atoms' charges, and gives any maximum of the density on a bond between two like atoms of a non-metal or metalloid to those atoms.", "The values leave out spin–orbit coupling.", "The remaining notes are on the crystal's structure and ground state.", "The ground state's moments on uranium are the spins alone, without the orbital moments that spin–orbit coupling brings. The real moments on uranium, and their order, may be quite different, or they may vanish.", "In our tests on UO₂, CeO₂ and CeF₃, the gap in r²SCAN+U was about 1 to 3 eV too narrow (against the measured gaps in Chen and Kaltsoyannis, J. Phys. Chem. C 126, 11426, 2022; Lukens et al., Chemical Science, 2023; and Itoh et al., Journal of Luminescence, 2009).", "With spin–orbit coupling a gap in r²SCAN+U is usually too narrow, so it needn't be nearer the real one than the gap without.", "r²SCAN+U can choose the wrong magnetic order, or give one to a crystal that really has none."], "caution": "The crystal's structure or ground state is in some doubt; see the notes after the results.", "values": {"mean_charges_e": {"In": 0.86, "Ga": 0.77, "U": 2.42, "Cl": -0.68}, "mean_basin_volumes_Å3": {"In": 33.2, "Ga": 24.5, "U": 19.2, "Cl": 35.8}}, "structure": {"cell": {"a": 7.45, "c": 12.699}, "sites": [["In", "2b", 0, 0, 0], ["Ga", "2c", "1/3", "2/3", 0.25], ["U", "2d", "2/3", "1/3", 0.25], ["Cl", "12i", 0.0358, 0.3825, 0.6312]], "relaxed_in": "r²SCAN+U (U = 1 eV on uranium)", "starting_structure": "a calculated one from the Alexandria database"}, "ground_state": {"method": "r²SCAN+U", "program": "our DFT code", "energy_above_hull_meV_per_atom": 122, "magnetic_order": "ferromagnetic", "kind_of_order_is_decided_in_this_method": false}, "notes_on_the_results": {"notes": ["The basins leave out 4% of the cell, where the density is under 0.001 electrons per bohr³.", "The remaining notes are on the crystal's structure and ground state.", "The magnetic order is undecided, since the lowest states are too close to rank with confidence. The spins lie 7.5 Å or more apart and hardly couple, so they would be paramagnetic at all but the lowest temperatures.", "The gap depends on the order: in r²SCAN+U and on the same k-points, another state, with opposed spins and no net moment, has a gap that is 0.17 eV wider."]}, "run_times": {"this_property": ["Our DFT code, r²SCAN+U single point with Bader charges (18 atoms, 75 k-points, spin-polarised): 29 s on 16 vCPUs (Intel Xeon)."]}}